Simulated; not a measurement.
{"formula": "Y2Sc4Au3C3", "space_group": "C2/c", "property": "orbital make-up of the electronic states", "method": {"name": "r²SCAN, with Löwdin's projections of the states", "program": "our DFT code", "known_error": "In our tests on 61 crystals, our DFT code and VASP agreed within 0.05 eV on a centre and 1 point on a share nine times in ten, but another choice of orbitals often changes a share by 10 to 60% of itself, and typically moves a centre by 0.1 eV, or by 0.3 for an early metal's d and 0.7 for a metal's p."}, "notes": ["Our DFT code projects the states on free atoms' orbitals, made orthogonal by Löwdin's method, and our own script averages over energy, so counts and shares are approximate.", "A shell's centre is the mean energy of the middle 80% of its filled states, over all its element's atoms, and its marks are the means around their 10% and 90% points. Its count includes its share of the bonds, so a formally empty shell has one too.", "Energies are from the Fermi level, and states are counted down to −12 eV, or −17 for Y 4d, Sc 3d and C 2p. A shell may have gaps between its marks, so its centre is a mean and needn't be a level. Weight in a distant band can pull a mark far out, and the centre too.", "Densities of states are of both spins, and are converged to about 5%, except beside narrow peaks and in dips. Those at the Fermi level are averaged over about 0.1 eV, so beside a steep edge they take in its tail.", "The rest of the states lies in shells that aren't named, such as most elements' outer s, or in no orbital, as between the atoms. Most metals' empty p shells aren't projected on, so their neighbours' counts and shares take in part of that weight.", "The d shells of Y and Sc are wide enough to take in part of the neighbours' states, so their weight in the filled states and at the Fermi level can be too high.", "These states are calculated without spin–orbit coupling, which would split Au 5d."], "caution": "The crystal's structure or ground state is in some doubt; see the notes after the results.", "structure": {"cell": {"a": 10.363, "b": 5.969, "c": 14.148, "beta": 104.2}, "sites": [["Y", "8f", 0.0447, 0.0813, 0.8901], ["Sc", "8f", 0.1119, 0.4118, 0.083], ["Sc", "8f", 0.2254, 0.4184, 0.4171], ["Au", "4e", 0, 0.4756, 0.25], ["Au", "8f", 0.2177, 0.1321, 0.2503], ["C", "4c", 0.25, 0.25, 0], ["C", "8f", 0.0845, 0.2561, 0.4991]], "relaxed_in": "r²SCAN", "starting_structure": "a calculated one from the Open Quantum Materials Database"}, "values": {"filled_shells": {"Y 4d": {"electrons_per_atom": 2.0, "centre_eV": null, "lower_mark_eV": null, "upper_mark_eV": -0.3}, "Sc 3d": {"electrons_per_atom": 1.8, "centre_eV": null, "lower_mark_eV": null, "upper_mark_eV": -0.4}, "Au 5d": {"electrons_per_atom": 9.7, "centre_eV": -5.06, "lower_mark_eV": -5.9, "upper_mark_eV": -3.8}, "C 2p": {"electrons_per_atom": 3.5, "centre_eV": -2.22, "lower_mark_eV": -3.4, "upper_mark_eV": -1.6}}, "states_at_the_fermi_level_per_eV_per_atom": 0.57, "mean_states_per_eV_per_atom_in_ranges_from_the_fermi_level": {"−1.5 to 0 eV": 0.22, "−0.3 to 0 eV": 0.48, "0 to 0.3 eV": 0.67, "0 to 1.5 eV": 0.6}, "shares_at_the_fermi_level_percent": {"Sc 3d": 43, "Y 4d": 23, "C 2p": 6, "Au 5d": 3, "the rest": 25}, "states_at_the_fermi_level_per_eV_per_atom_of_its_element": {"Y 4d": 0.78, "Sc 3d": 0.74, "Au 5d": 0.061, "C 2p": 0.13}}, "ground_state": {"method": "r²SCAN", "program": "our DFT code", "energy_above_hull_meV_per_atom": 51, "magnetic_order": "ferromagnetic", "kind_of_order_is_decided_in_this_method": false}, "notes_on_the_results": {"notes": ["Part of Y 4d lies far down, among the s bands, which pull its lower mark down to −7.9 eV, and can pull its centre too, which comes out at −2.73 eV, so neither is given as a value.", "Part of Sc 3d lies far down, among the s bands, which pull its lower mark down to −7.4 eV, and can pull its centre too, which comes out at −2.56 eV, so neither is given as a value.", "Within 1.5 eV of the Fermi level the density of states, per eV and atom and averaged over about 0.1 eV, is highest (1.11) at the lower end of that range. Unaveraged, it is under 0.002, as in a gap or a very light band, from about −1.13 to −0.93 eV.", "The remaining notes are on the crystal's structure and ground state.", "The magnetic order is undecided, since the lowest states are too close to rank with confidence. DFT often gives a metal weak moments that the real one lacks, so this one's may not be real."]}, "run_times": {"this_property": ["Our DFT code, r²SCAN single point with density of states (24 atoms, 7×7×7 k-mesh, 13×13×13 k-mesh for the density of states, spin-polarised): 17 min on 16 vCPUs (Intel Xeon).", "Our DFT code, r²SCAN single point with density of states (24 atoms, 11×11×11 k-mesh, 13×13×13 k-mesh for the density of states, spin-polarised): 21 min on 32 vCPUs (Intel Xeon).", "Together these used 16 vCPU-hours."]}}